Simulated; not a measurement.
{"material": "amorphous Fe₇₆B₁₆Zr₈", "nominal_atomic_percent": {"B": 16.0, "Fe": 76.0, "Zr": 8.0}, "how_its_cells_were_made": "The learned potential PET-OMat-S 1.0 cooled 4 melts of about 100 atoms (starting temperature 2800 to 3500 K) at 78 to 97 K/ps, with its pressure corrected to DFT's, to 45% of their starting temperature, and then to 300 K in a few ps. VASP, in r²SCAN at one k-point, with collinear spin from a ferromagnetic start, then relaxed each glass's atoms and volume at 0 K. So fast a quench leaves more disorder than a real glass has, and the composition may really crystallise or unmix.", "cell": "Number 4 of 4. One cell's values scatter about the glass's.", "atoms_in_the_cell": {"B": 16, "Fe": 76, "Zr": 8}, "structure": {"method": "A learned potential's quench, relaxed in r²SCAN by VASP.", "cubic_cell_side_angstrom": 10.558, "positions_angstrom": {"B": [[3.28, 6.26, 7.65], [5.16, 9.61, 6.0], [5.16, 0.63, 6.56], [8.44, 7.41, 5.64], [0.8, 3.19, 1.91], [5.26, 3.38, 5.29], [7.74, 3.12, 1.33], [9.83, 1.41, 9.63], [2.35, 0.68, 0.23], [0.99, 9.92, 3.96], [2.27, 6.73, 2.6], [7.99, 6.57, 9.73], [3.51, 10.1, 0.91], [8.05, 9.62, 0.34], [6.76, 7.83, 2.98], [5.47, 8.73, 2.09]], "Fe": [[4.38, 1.58, 0.43], [9.85, 2.58, 5.42], [2.01, 3.92, 0.03], [0.58, 1.4, 0.75], [5.23, 1.05, 8.62], [4.52, 8.35, 0.33], [2.47, 4.15, 7.68], [8.03, 6.49, 7.54], [2.21, 8.38, 4.64], [5.41, 6.53, 7.91], [9.29, 7.82, 0.71], [6.57, 2.36, 10.2], [7.21, 5.74, 2.38], [0.62, 4.37, 6.12], [6.57, 4.86, 6.3], [6.52, 8.01, 6.5], [0.81, 1.61, 3.69], [0.41, 0.1, 5.73], [6.49, 1.65, 2.13], [10.39, 4.1, 3.54], [5.08, 4.8, 3.87], [4.98, 6.69, 2.32], [2.65, 2.13, 2.07], [4.25, 5.06, 6.28], [8.89, 4.18, 7.01], [0.87, 6.11, 4.14], [7.02, 7.86, 0.93], [5.31, 9.24, 8.2], [3.34, 8.53, 2.47], [8.91, 7.28, 3.19], [1.44, 6.21, 9.0], [1.92, 10.43, 2.26], [4.7, 0.1, 2.47], [3.24, 0.01, 7.27], [2.7, 3.62, 4.83], [9.75, 9.88, 9.68], [7.08, 10.35, 6.76], [3.54, 6.42, 4.29], [4.59, 2.49, 3.46], [9.87, 7.54, 9.02], [7.12, 9.9, 2.41], [3.06, 6.35, 0.7], [0.72, 8.12, 2.72], [1.1, 0.55, 8.87], [3.99, 7.88, 6.31], [8.39, 1.12, 0.6], [3.46, 10.15, 9.47], [7.66, 9.03, 4.59], [2.62, 4.61, 2.59], [10.24, 6.62, 6.74], [4.88, 3.37, 8.79], [9.0, 9.0, 7.04], [9.0, 5.51, 4.99], [8.61, 0.64, 4.86], [6.0, 10.28, 0.18], [8.54, 2.88, 9.08], [7.49, 8.47, 9.08], [3.47, 7.79, 8.94], [3.79, 5.29, 9.35], [6.11, 0.66, 4.54], [7.99, 4.93, 0.36], [9.57, 1.04, 7.46], [5.74, 6.36, 10.3], [6.97, 4.7, 8.81], [10.17, 8.5, 4.89], [9.7, 5.19, 9.14], [1.59, 1.96, 6.67], [9.31, 2.22, 2.56], [7.69, 0.36, 9.0], [4.07, 2.4, 6.65], [5.16, 8.67, 4.16], [2.86, 2.08, 9.05], [0.42, 3.03, 8.68], [1.99, 6.29, 6.2], [6.66, 6.56, 4.61], [9.78, 3.3, 0.48]], "Zr": [[0.26, 5.72, 1.3], [1.26, 8.75, 7.48], [6.96, 2.31, 6.92], [3.21, 0.4, 4.69], [9.72, 10.11, 2.31], [5.11, 4.1, 1.17], [1.45, 8.73, 0.16], [7.42, 3.49, 3.97]]}}, "density": {"method": "The volume that VASP's r²SCAN gave after the learned potential's quench.", "known_error": "Against 31 measured amorphous metals it was 3% high on average, and its root-mean-square error in a change was 9%.", "g_per_cm3": 7.26}}